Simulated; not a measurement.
{"formula": "Sr3CuPtO6", "space_group": "C2/c", "property": "electric field gradients and quadrupole couplings", "method": {"name": "r²SCAN", "program": "dft", "known_error": "In our tests on 74 crystals, none a known magnet or with a U, 83 quadrupole couplings lay typically 10% from the measured ones, but small ones can be far off, and in four salts with nearly degenerate d orbitals Fe's Mössbauer splittings were mostly 1.6 to 3 times too large."}, "notes": ["The gradients are for atoms at rest. Vzz is the tensor's principal value of largest size. A coupling is the size of eQVzz/h, for the isotope's tabulated quadrupole moment Q (Stone, IAEA, INDC(NDS)-0833, 2021). A site's number counts its element's sites in the structure's order.", "Spin–orbit coupling is left out, which can move the gradients at and beside Pt. In our tests it moved some heavy elements' by next to nothing, and Bi's in Bi₂Se₃ by over half.", "The gradients are those of the magnetic state, whose order, uneven filling of the orbitals or slight distortion can give a site a gradient or an asymmetry that the structure's symmetry forbids. Where it makes a site's atoms differ, the largest is given. An NQR line leaves out the hyperfine field of that order, which would split it.", "The remaining notes are on the crystal's structure and ground state.", "r²SCAN can choose the wrong magnetic order, or give one to a crystal that really has none."], "caution": "Some of these results are doubtful; see the notes after them.", "values": {"sites": {"Sr1": {"Vzz_1e21_V_per_m2": 4.95, "asymmetry": 0.95, "isotope": "87Sr", "quadrupole_coupling_size_MHz": 36.5, "highest_NQR_line_MHz": 5.62}, "Sr2": {"Vzz_1e21_V_per_m2": 5.57, "asymmetry": 0.46, "isotope": "87Sr", "quadrupole_coupling_size_MHz": 41.1, "highest_NQR_line_MHz": 6.74}, "Cu": {"Vzz_1e21_V_per_m2": -6.31, "asymmetry": 0.32, "Vzz_axis": "along b", "isotope": "63Cu", "quadrupole_coupling_size_MHz": 33.6, "highest_NQR_line_MHz": 17.1}, "Pt": {"Vzz_1e21_V_per_m2": null}, "O1": {"Vzz_1e21_V_per_m2": 8.89, "asymmetry": 0.88, "isotope": "17O", "quadrupole_coupling_size_MHz": 5.5, "highest_NQR_line_MHz": 1.49}, "O2": {"Vzz_1e21_V_per_m2": 12.3, "asymmetry": 0.09, "isotope": "17O", "quadrupole_coupling_size_MHz": 7.62, "highest_NQR_line_MHz": 2.28}, "O3": {"Vzz_1e21_V_per_m2": -9.13, "asymmetry": 0.98, "isotope": "17O", "quadrupole_coupling_size_MHz": 5.65, "highest_NQR_line_MHz": 1.5}}}, "structure": {"cell": {"a": 9.344, "b": 9.744, "c": 6.687, "beta": 91.55}, "sites": [["Sr", "4e", 0, 0.1008, 0.25], ["Sr", "8f", 0.1855, 0.426, 0.3768], ["Cu", "4e", 0, 0.6943, 0.25], ["Pt", "4c", 0.25, 0.25, 0], ["O", "8f", 0.0557, 0.3382, 0.0358], ["O", "8f", 0.146, 0.072, 0.9288], ["O", "8f", 0.2091, 0.3134, 0.7151]], "relaxed_in": "r²SCAN", "starting_structure": "a measured one from the Crystallography Open Database"}, "ground_state": {"method": "r²SCAN", "program": "dft", "energy_above_hull_meV_per_atom": 0, "magnetic_order": "antiferromagnetic"}, "notes_on_the_results": {"notes": ["In 10²¹ V/m², Vzz comes out as −9.99 (asymmetry 0.42) at Pt. That isn't given as a value, since it's what is left of large parts that cancel, on which our codes have disagreed.", "By Löwdin's projections, Cu's d orbitals hold 9.32 electrons, and dxy + dx²−y² − (dxz + dyz)/2 − dz² is −0.52, with z along the axis of Vzz. These counts move charge from anions to cations, so they compare only between sites with like neighbours, and to about 0.03 electron. A positive imbalance makes Vzz more positive, but uneven p orbitals, which aren't counted, often outweigh it.", "Where the asymmetry is near 1, Vzz's sign and axis say little.", "The remaining notes are on the crystal's structure and ground state.", "Without a U, the gap in r²SCAN of a compound with moments on an open d shell can be several times too narrow."]}, "run_times": {"this_property": ["r²SCAN single point with electric field gradients (44 atoms, 64 k-points, spin-polarised): 53 s on 16 vCPUs (AMD EPYC).", "r²SCAN single point (44 atoms, 64 k-points, spin-polarised): 1.7 min on 16 vCPUs (AMD EPYC).", "Together these used 42 vCPU-minutes."]}}